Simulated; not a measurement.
{"formula": "Ni2PtIn", "space_group": "I4/mmm", "property": "orbital make-up of the electronic states", "method": {"name": "r²SCAN, with Löwdin's projections of the states", "program": "our DFT code", "known_error": "In our tests on 61 crystals, our DFT code and VASP agreed within 0.05 eV on a centre and 1 point on a share nine times in ten, but another choice of orbitals often changes a share by 10 to 60% of itself, and typically moves a centre by 0.1 eV, or by 0.3 for an early metal's d and 0.7 for a metal's p."}, "notes": ["Our DFT code projects the states on free atoms' orbitals, made orthogonal by Löwdin's method, and our own script averages over energy, so counts and shares are approximate.", "A shell's centre is the mean energy of the middle 80% of its filled states, over all its element's atoms, and its marks are the means around their 10% and 90% points. Its count includes its share of the bonds, so a formally empty shell has one too.", "Energies are from the Fermi level, and states are counted down to −12 eV, or −17 for In 5s and In 5p. A shell may have gaps between its marks, so its centre is a mean and needn't be a level. Weight in a distant band can pull a mark far out, and the centre too.", "Densities of states are of both spins, and are converged to about 5%, except beside narrow peaks and in dips. Those at the Fermi level are averaged over about 0.1 eV, so beside a steep edge they take in its tail.", "The rest of the states lies in shells that aren't named, such as most elements' outer s, or in no orbital, as between the atoms. Most metals' empty p shells aren't projected on, so their neighbours' counts and shares take in part of that weight.", "These states are calculated without spin–orbit coupling, which would split In 5p and Pt 5d."], "values": {"filled_shells": {"Ni 3d": {"electrons_per_atom": 8.9, "centre_eV": -1.4, "lower_mark_eV": -3.4, "upper_mark_eV": -0.4}, "Pt 5d": {"electrons_per_atom": 9.1, "centre_eV": -3.36, "lower_mark_eV": -5.0, "upper_mark_eV": -0.7}, "In 5s": {"electrons_per_atom": 1.2, "centre_eV": -6.81, "lower_mark_eV": -9.0, "upper_mark_eV": -2.1}, "In 5p": {"electrons_per_atom": 2.4, "centre_eV": -4.07, "lower_mark_eV": -7.0, "upper_mark_eV": -1.4}}, "states_at_the_fermi_level_per_eV_per_atom": 0.69, "mean_states_per_eV_per_atom_in_ranges_from_the_fermi_level": {"−1.5 to 0 eV": 2.27, "−0.3 to 0 eV": 1.67, "0 to 0.3 eV": 0.5, "0 to 1.5 eV": 0.41}, "shares_at_the_fermi_level_percent": {"Ni 3d": 63, "Pt 5d": 23, "In 5p": 7, "In 5s": 1, "the rest": 5}, "states_at_the_fermi_level_per_eV_per_atom_of_its_element": {"Ni 3d": 0.88, "Pt 5d": 0.64, "In 5s": 0.032, "In 5p": 0.2}}, "structure": {"cell": {"a": 4, "c": 6.935}, "sites": [["Ni", "4d", 0, 0.5, 0.25], ["Pt", "2a", 0, 0, 0], ["In", "2b", 0, 0, 0.5]], "relaxed_in": "r²SCAN", "starting_structure": "a calculated one from the Alexandria database"}, "ground_state": {"method": "r²SCAN", "program": "our DFT code", "energy_above_hull_meV_per_atom": 126, "magnetic_order": "none"}, "notes_on_the_results": {"notes": ["Within 1.5 eV of the Fermi level the density of states, per eV and atom and averaged over about 0.1 eV, is highest (3.56) at −0.95 eV. It stays above half of that from −1.48 to −0.68 eV. Within 1.5 eV of the Fermi level it is lowest (0.31) at the upper end of that range.", "The remaining notes are on the crystal's structure and ground state.", "Another structure of this formula, one built by analogy with a form of Ni₂PtGa, in space group P4/mmm, lies 42 meV per atom below the crystal."]}, "run_times": {"this_property": ["Our DFT code, r²SCAN single point with density of states (4 atoms, 10×10×10 k-mesh, 19×19×19 k-mesh for the density of states): 42 s on 4 vCPUs (Intel Xeon)."]}}